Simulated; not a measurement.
{"formula": "Ba4Ru3O10", "space_group": "Cmce", "property": "relaxed structure and ground state", "method": {"name": "vdW-DF2", "program": "VASP 6.6.1", "in_general": "The crystal is relaxed with density functional theory in VASP, a plane-wave PAW code, using vdW-DF2, a nonlocal van der Waals functional, with spin. DFT starts from a learned potential's guess (PET-MAD or PET-OMat) where that lies near the starting structure, and from the starting structure too where the guess goes far. A few collinear magnetic orders are tried wherever a moment survives, and the relaxation keeps the starting symmetry unless such an order lowers it. All this is at 0 K, for perfectly ordered crystals, without zero-point energy, spin–orbit coupling or a Hubbard U. VASP gives the energies, forces and stresses, and our own optimiser moves the atoms and the cell, with the stress corrected for the finite cutoff."}, "structure": {"cell": {"a": 5.943, "b": 13.584, "c": 13.496}, "sites": [["Ba", "8f", 0, 0.0364, 0.3606], ["Ba", "8f", 0, 0.2389, 0.1113], ["Ru", "4a", 0, 0, 0], ["Ru", "8f", 0, 0.1245, 0.8497], ["O", "8e", 0.25, 0.379, 0.25], ["O", "8f", 0, 0.0357, 0.1524], ["O", "8f", 0, 0.2303, 0.3505], ["O", "16g", 0.2293, 0.1111, 0.9638]], "relaxed_in": "vdW-DF2", "starting_structure": "a calculated one from the Materials Project", "before_relaxation": {"space_group": "Cmce", "cell": {"a": 5.823, "b": 13.325, "c": 13.107}, "sites": [["Ba", "8f", 0, 0.0352, 0.3616], ["Ba", "8f", 0, 0.2403, 0.1118], ["Ru", "4a", 0, 0, 0], ["Ru", "8f", 0, 0.1233, 0.8515], ["O", "8e", 0.25, 0.3796, 0.25], ["O", "8f", 0, 0.034, 0.1518], ["O", "8f", 0, 0.2334, 0.353], ["O", "16g", 0.2308, 0.1099, 0.9651]]}}, "values": {"volume_Å3_per_atom": 16.02, "density_g_per_cm3": 6.17, "formation_energy_eV_per_atom": -2.255, "band_gap_eV": 0.21, "least_direct_gap_eV": 0.24, "magnetic_order": "antiferromagnetic", "net_spin_moment_μB_per_formula_unit": 0.0, "largest_atomic_spin_moment_μB": 0.94}, "notes_on_the_results": {"notes": ["Relaxed Ba₄Ru₃O₁₀: space group Cmce, 34 atoms in the primitive cell, 16.02 Å³ per atom, 6.17 g/cm³", "Neighbours: Ba1 has 10 O at 2.64 to 3.04 Å. Ba2 has 10 O at 2.79 to 3.23 Å [1 more O at 3.54 Å]. Ru1 has 6 O (4 at 2.09 and 2 at 2.11 Å) and 2 Ru at 2.64 Å [RuO₆ octahedron, angles 81 to 99°]. Ru2 has 6 O at 1.97 to 2.18 Å and 1 Ru at 2.64 Å [RuO₆ octahedron, uneven bonds, angles 83 to 96°]. O1 has 2 Ru at 2.00 Å (177° apart) and 4 Ba (2 at 3.00 and 2 at 3.05 Å). O2 and O4 have 2 Ru at 2.06 to 2.18 Å (76 to 79° apart) and 4 Ba at 2.79 to 3.04 Å. O3 has 1 Ru at 1.97 Å and 4 Ba (1 at 2.64, 2 at 3.02 and 1 at 3.23 Å). The shortest Ba–Ru distance is 3.54 Å and Ba–Ba 3.89 Å.", "Formation energy: −2.255 eV per atom, from bcc Ba (space group Im-3m), hcp Ru (space group P6_3/mmc) and O₂ molecules.", "Magnetism: antiferromagnetic, with no net moment. Spins are opposed in all of the Ru2–Ru2 pairs at 4.01 Å and in all at 5.28 Å. The spins form alternating (001) layers, 2.7 to 4.1 Å apart. The pairs that O bridges at over 140° are Ru–O–Ru at 4.01 Å (177°), all opposed. The moments within atomic spheres, whose radii are about 0.4 of each atom's shortest bond and so grow with it, are Ru2 ±0.94, O2 ±0.04, O3 ±0.14, O4 ±0.06 μB.", "This is the lowest state found from 19 collinear starts. On the structure relaxed from parallel spins, rougher runs with fewer k-points give the states these energies in meV per magnetic atom, by the share of pairs that are opposed: this order (all of Ru2–Ru2 at 4.00 Å, all at 5.25 Å and all at 6.10 Å), −14.5; half of Ru1–Ru2 at 2.62 Å, none of Ru2–Ru2 at 4.00 Å, all at 5.25 Å and all at 6.10 Å (0.4 to 1.0 μB on Ru), −5.5; half of Ru1–Ru2 at 2.62 Å, none of Ru2–Ru2 at 4.00 Å, all at 5.25 Å and none at 6.10 Å (0.4 to 1.0 μB on Ru), −3.3; all of Ru1–Ru2 at 2.62 Å, none of Ru2–Ru2 at 4.00 Å, none at 5.25 Å and none at 6.10 Å, 0. With each relaxed and with the full k-points, this state lies 31 meV per magnetic atom below the state that parallel spins led to. Some spins of a parallel start turned over by themselves, so there is no relaxed parallel state to compare with. The list leaves out further states, from −2.1 up. The atoms that count as magnetic here are 2/3 of the Ru.", "This order ends lower than in the list, after a relaxation that shifts atoms by up to 0.04 Å.", "Band gap (vdW-DF2): 0.21 eV, indirect, from a point near k = (0.28, 1, 0) to a point near k = (0.44, 0, 0). At their nearest, the two edges' k-points lie 0.30 Å⁻¹ apart. The least direct gap is 0.24 eV, at a point near k = (0.44, 0, 0). Here k is in the reciprocal axes of the conventional cell."]}, "run_times": {"this_calculation": ["The learned potential PET-MAD, first guess at the structure, which DFT may not use (34 atoms): 12 s on 4 vCPUs (AMD EPYC).", "VASP, vdW-DF2 single point, 25 runs: from 3.6 min (34 atoms, 12 k-points, spin-polarised, light settings) to 98 min (68 atoms, 60 k-points, spin-polarised) on 32 vCPUs, summing to 7.6 h.", "The learned potential PET-OMat, finite-difference Hessian to precondition DFT's relaxation, 5 runs: from 13 s to 21 s (both of those: 34 atoms) on 4 vCPUs (AMD EPYC), summing to 85 s.", "VASP, vdW-DF2 relaxation, 5 runs (spin-polarised): from 25 min (34 atoms, 16 k-points, 5 steps) to 2.6 h (68 atoms, 24 k-points, 4 steps) on 32 vCPUs, summing to 8.1 h.", "VASP, vdW-DF2 single point with band energies (34 atoms, 120 k-points, bands at 90 k-points, spin-polarised): 41 min on 32 vCPUs (Intel Xeon).", "Together these used 525 vCPU-hours."]}}